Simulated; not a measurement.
{"material": "hydrogenated amorphous silicon, with 10% H", "defect": "H vacancy", "method": "These results are calculated by density functional theory, in the hybrid HSE06 unless a key names another functional. The film is modelled by 6 periodic cells, with no surface, which were chosen from 20 for a low energy, a wide gap and few dangling bonds. First learned NEP potentials quenched them from the melt at about 20 K/ps and a chosen density, with springs against gas molecules, and the learned PET-MAD-S 1.6 annealed those. r²SCAN then aged each by keeping whichever of over 100 local disturbances lowered it, and r²SCAN+rVV10 relaxed it to zero stress. Plain r²SCAN then relaxed its atoms once more. Each site is a random H atom of a cell. The film only relaxes about the defect, and isn't melted or annealed with it. The search can move the defect by a bond or more, and to another place at each charge. A plane-wave PAW code relaxed each charge at fixed volume and spin, first in r²SCAN (500 eV) from distorted starts and from the neighbouring charges' structures, and then in HSE06 (450 eV) from the best of those, at Γ. Spin–orbit coupling and zero-point motion are left out. Charged cells have Kumagai and Oba's correction, and vertical levels that of Gake et al., both in our own code, with the film's dielectric constants from perturbation theory in r²SCAN, at Γ in one to three of its cells.", "known_error": "The cell's size and the search weren't tested for this film. In oxides and nitrides each moved a site's level in HSE06 by about 0.2 eV. Three of its six cells have a three-fold Si of their own, and HSE06 gaps about 0.35 eV narrower. A state with no unpaired electron may hold its pair away from any added defect.", "check_against_measurements": "Only one quantity was checked in this film. In HSE06, the U of the dangling bond that an H vacancy leaves was 0.15 eV, with a standard deviation of 0.24 over four sites, against about 0.3 from spin resonance.", "definitions": "A level is the Fermi level at which two relaxed charges are equal in energy, whatever barrier lies between them. A vertical level keeps the atoms of its first charge, and has no attraction between electron and hole. Each method's edges are its own highest filled and lowest empty levels of the same cell with nothing added. They can be tail states, and they and the film's own traps can lie on the miscoordinated atoms that a fast quench leaves. U is the level at which a charge gains an electron less that at which it loses one. It is given only at sites where every carrier is on or beside the defect, so its mean needn't be the difference of the mean levels. A carrier counts as spread if under about half of it lies in a sphere of 15 atoms' volume. So small a cell can't hold a shallow, hydrogen-like state. A state with no unpaired electron is spin-restricted. Each method has its own state of each charge, which is the lowest that it found, except that one with a spread carrier has to be 0.7 eV lower to count, and one with a carrier trapped elsewhere 0.5 eV. Charges that weren't tried can be lower, as the film itself can trap further carriers. A bond is any contact within 0.45 Å of the covalent radii's sum that no third atom bridges at over 80°. Formation energies have the Fermi level at the method's own valence edge, and exchange atoms with H₂ molecules. They leave out what the glass itself gained, where undoing the defect shows a gain. That as first relaxed is of the vacancy where it was made, with no search. An atom's spin or share is that in its Voronoi cell.", "charges_tried": ["+1", "0", "−1"], "site": "4 of 6", "place_angstrom": [14.15, -0.77, 11.15], "bonds_of_the_H_that_was_there_in_r2scan": "Si at 1.49 Å", "the_host_cells_atoms_by_number_of_bonds_in_r2scan": {"H": {"1": 11, "2": 1}, "Si": {"3": 1, "4": 107}}, "structure_before_relaxing_made_from_the_r2scan_host": {"lattice_angstrom": [[13.581, -0.206, 0.248], [-0.207, 13.053, -0.14], [0.248, -0.138, 13.376]], "positions_angstrom": {"H1": [2.17, 3.39, 1.08], "H2": [5.77, 2.52, 12.48], "H3": [12.28, 5.28, 12.33], "H4": [12.05, 3.22, 13.26], "H5": [5.74, 3.23, 9.55], "H6": [0.99, 3.42, 12.74], "H7": [5.94, 6.22, 11.55], "H8": [10.43, 5.16, 1.02], "H9": [8.73, 6.18, 11.32], "H10": [5.93, 4.33, 0.89], "H11": [11.37, 7.26, 12.55], "Si12": [7.59, 6.58, 8.43], "Si13": [2.72, 5.89, 11.9], "Si14": [2.34, 10.78, 8.8], "Si15": [9.58, 8.29, 5.12], "Si16": [10.47, 1.84, 9.21], "Si17": [8.35, 0.92, 6.34], "Si18": [11.95, 1.81, 3.54], "Si19": [11.71, 10.77, 2.85], "Si20": [4.75, 9.83, 0.87], "Si21": [0.21, 11.81, 2.13], "Si22": [5.7, 9.94, 6.68], "Si23": [9.87, 0.79, 2.88], "Si24": [13.63, 0.85, 2.16], "Si25": [2.68, 3.0, 4.03], "Si26": [4.67, 10.69, 8.64], "Si27": [2.03, 8.87, 12.68], "Si28": [3.86, 8.01, 2.1], "Si29": [6.72, 10.51, 2.04], "Si30": [1.88, 3.67, 11.56], "Si31": [0.34, 7.57, 2.32], "Si32": [9.17, 1.96, 12.79], "Si33": [-0.16, 11.93, 12.04], "Si34": [11.81, 4.16, 3.79], "Si35": [11.49, 11.51, 5.07], "Si36": [4.67, 7.91, 6.55], "Si37": [4.39, 9.03, 12.04], "Si38": [8.19, 4.11, 3.07], "Si39": [12.5, 0.18, 13.74], "Si40": [8.01, 9.64, 10.96], "Si41": [10.13, 5.25, 2.48], "Si42": [8.06, 6.68, 6.09], "Si43": [12.2, 11.51, 8.49], "Si44": [4.94, 1.28, 12.44], "Si45": [5.82, 6.94, 2.85], "Si46": [11.76, 8.56, 2.05], "Si47": [3.49, 1.24, 7.74], "Si48": [12.86, 10.42, 6.53], "Si49": [2.13, 8.8, 3.48], "Si50": [4.09, 4.81, 7.74], "Si51": [0.27, 3.99, 9.92], "Si52": [10.41, 1.86, 6.83], "Si53": [8.4, 12.63, 4.33], "Si54": [4.06, 0.86, 1.24], "Si55": [4.13, 2.96, 9.12], "Si56": [2.16, 11.14, 3.13], "Si57": [11.66, 10.28, 11.78], "Si58": [3.2, 1.82, 10.97], "Si59": [9.65, 11.39, 11.03], "Si60": [8.19, 2.1, 1.83], "Si61": [9.29, 10.64, 5.35], "Si62": [12.92, 6.66, 6.15], "Si63": [7.93, 10.28, 7.26], "Si64": [2.73, 12.19, 5.11], "Si65": [2.14, 2.15, 1.92], "Si66": [11.53, 8.44, 6.44], "Si67": [5.99, 1.26, 2.61], "Si68": [8.57, 4.48, 5.44], "Si69": [9.81, 7.54, 2.93], "Si70": [4.99, 3.13, 3.77], "Si71": [2.37, 1.36, 5.71], "Si72": [12.83, 5.73, 11.02], "Si73": [12.43, 1.98, 10.42], "Si74": [5.23, -0.26, 7.78], "Si75": [5.17, 6.72, 8.61], "Si76": [2.31, 5.3, 4.46], "Si77": [9.01, 5.41, 10.06], "Si78": [5.91, 6.49, 5.19], "Si79": [4.71, 6.88, 11.03], "Si80": [10.44, 12.11, 1.43], "Si81": [8.86, 3.09, 10.56], "Si82": [7.68, 8.29, 2.01], "Si83": [2.53, 8.63, 5.81], "Si84": [12.07, 0.77, 5.63], "Si85": [1.17, 11.13, 0.08], "Si86": [5.72, 10.48, 10.77], "Si87": [12.0, 5.0, 7.45], "Si88": [2.26, 0.14, 9.44], "Si89": [2.01, 5.26, 6.81], "Si90": [0.98, 8.79, 9.16], "Si91": [11.07, 8.55, 13.23], "Si92": [10.83, 8.21, 8.66], "Si93": [13.64, 0.37, 9.13], "Si94": [0.28, 1.62, 6.76], "Si95": [6.03, 4.7, 2.34], "Si96": [8.15, 12.44, 7.97], "Si97": [8.72, 8.93, 13.18], "Si98": [7.16, 2.62, 9.05], "Si99": [13.9, 3.66, 7.83], "Si100": [7.25, 3.0, 6.71], "Si101": [10.15, 12.52, 9.06], "Si102": [5.03, 11.83, 5.49], "Si103": [3.26, 11.65, 1.11], "Si104": [13.64, 5.63, 4.15], "Si105": [1.68, 10.7, 6.53], "Si106": [2.15, 7.15, 0.7], "Si107": [6.26, 12.27, 3.56], "Si108": [11.16, 6.03, 9.39], "Si109": [1.09, 7.43, 11.05], "Si110": [5.42, 4.19, 5.86], "Si111": [6.36, -0.34, 11.52], "Si112": [8.05, 12.92, -1.04], "Si113": [10.74, 3.93, 5.87], "Si114": [11.54, 1.96, 12.63], "Si115": [8.63, 11.18, 14.0], "Si116": [6.75, 0.4, 9.36], "Si117": [1.17, 7.41, 7.2], "Si118": [12.38, 9.54, 9.73], "Si119": [8.54, 8.68, 8.9]}}, "gap_in_hse06_ev": 1.37, "gap_in_r2scan_ev": 0.99, "levels": [{"charges": "+1/0", "above_valence_edge_in_hse06_ev": 0.5, "below_conduction_edge_in_hse06_ev": 0.87, "above_valence_edge_in_r2scan_ev": -0.01, "notes_on_hse06": ["Here a carrier lies mainly on the film's atoms beyond the defect's first neighbours at charge 0, in a trap that the film has anyway or that the defect made, or the defect has moved."]}, {"charges": "0/−1", "above_valence_edge_in_hse06_ev": 0.7, "below_conduction_edge_in_hse06_ev": 0.67, "above_valence_edge_in_r2scan_ev": 0.51, "notes_on_hse06": ["Here a carrier lies mainly on the film's atoms beyond the defect's first neighbours at charge 0, in a trap that the film has anyway or that the defect made, or the defect has moved."]}], "neutral_formation_energy_as_first_relaxed_in_hse06_ev": 0.72, "neutral_formation_energy_as_first_relaxed_in_r2scan_ev": 0.64, "states_in_hse06": [{"charge": "+1", "unpaired_electrons": 0, "lowest_of_the_charges_tried_at_fermi_levels": "below 0.50 eV", "formation_energy_in_hse06_ev": -0.59, "formation_energy_in_r2scan_ev": -0.23, "correction_included_in_hse06_ev": 0.05, "shortest_new_or_shortened_bonds_of_the_film": ["Si22–Si78 at 2.27 Å", "Si47–Si110 at 2.36 Å", "Si33–Si88 at 2.36 Å"], "other_minima": [{"uncorrected_energy_over_this_in_hse06_ev": 0.08, "unpaired_electrons": 0}], "unpaired_electrons_tried_in_either_method": [0], "starts": {"HSE06": 2, "r²SCAN": 12}, "largest_force_ev_per_angstrom": 0.016, "relaxed_positions_of_atoms_that_moved_over_0.15_angstrom": {"H5": [5.58, 3.06, 9.55], "H7": [5.9, 6.09, 11.67], "H10": [5.78, 4.39, 1.15], "H11": [11.57, 7.46, 12.47], "Si14": [2.09, 10.81, 8.98], "Si22": [6.03, 9.7, 5.97], "Si26": [4.39, 10.56, 8.73], "Si33": [0.07, 12.1, 11.9], "Si36": [4.47, 8.62, 7.35], "Si45": [5.88, 7.06, 2.72], "Si47": [3.97, 1.5, 7.27], "Si55": [3.95, 2.84, 9.13], "Si57": [11.78, 10.46, 11.76], "Si58": [3.04, 1.71, 11.01], "Si74": [5.14, -0.48, 7.73], "Si78": [6.44, 7.76, 4.86], "Si82": [7.77, 8.34, 1.89], "Si83": [2.51, 8.75, 5.97], "Si88": [1.65, -0.19, 10.27], "Si91": [11.22, 8.7, 13.21], "Si95": [6.04, 4.76, 2.58], "Si97": [8.84, 9.01, 13.1], "Si98": [7.08, 2.48, 9.12], "Si100": [7.35, 2.9, 6.82], "Si105": [1.57, 10.8, 6.65], "Si110": [5.2, 3.22, 6.24], "Si116": [6.65, 0.25, 9.32]}}, {"charge": "0", "unpaired_electrons": 1, "carriers": "some trapped elsewhere in the film", "lowest_of_the_charges_tried_at_fermi_levels": "above 0.50 eV and below 0.70 eV", "formation_energy_in_hse06_ev": -0.09, "formation_energy_in_r2scan_ev": -0.23, "shortest_new_or_shortened_bonds_of_the_film": ["Si22–Si78 at 2.29 Å", "Si26–Si36 at 2.36 Å", "Si47–Si110 at 2.36 Å"], "atoms_with_most_spin": [{"atom": "Si78", "spin": 0.52, "from_where_the_vacancy_was_made_angstrom": 9.6, "bonds": "Si at 2.29, Si at 2.32, Si at 2.33 Å"}], "other_minima": [{"uncorrected_energy_over_this_in_hse06_ev": 0.49, "unpaired_electrons": 1}, {"uncorrected_energy_over_this_in_hse06_ev": 0.87, "unpaired_electrons": 1, "carriers": "on or beside the defect"}], "unpaired_electrons_tried_in_either_method": [1], "starts": {"HSE06": 4, "r²SCAN": 18}, "largest_force_ev_per_angstrom": 0.009, "relaxed_positions_of_atoms_that_moved_over_0.15_angstrom": {"H5": [5.58, 3.05, 9.55], "H7": [5.89, 6.09, 11.7], "H10": [5.8, 4.32, 1.13], "H11": [11.58, 7.47, 12.47], "Si14": [2.09, 10.83, 9.0], "Si22": [6.01, 9.6, 5.93], "Si26": [4.38, 10.59, 8.79], "Si33": [0.07, 12.11, 11.9], "Si36": [4.49, 8.67, 7.41], "Si45": [5.91, 7.05, 2.71], "Si47": [3.99, 1.5, 7.27], "Si49": [2.23, 8.77, 3.6], "Si55": [3.95, 2.85, 9.12], "Si57": [11.78, 10.47, 11.76], "Si58": [3.04, 1.72, 11.01], "Si63": [7.94, 10.21, 7.12], "Si74": [5.14, -0.49, 7.73], "Si78": [6.12, 7.52, 4.97], "Si82": [7.77, 8.32, 1.87], "Si83": [2.55, 8.77, 5.99], "Si88": [1.64, -0.18, 10.28], "Si91": [11.22, 8.71, 13.22], "Si95": [6.04, 4.74, 2.55], "Si97": [8.84, 9.0, 13.1], "Si98": [7.09, 2.47, 9.12], "Si100": [7.36, 2.91, 6.81], "Si102": [5.03, 11.67, 5.41], "Si105": [1.58, 10.8, 6.67], "Si110": [5.21, 3.23, 6.24], "Si116": [6.65, 0.24, 9.32]}}, {"charge": "−1", "unpaired_electrons": 0, "carriers": "paired, and not located", "lowest_of_the_charges_tried_at_fermi_levels": "above 0.70 eV", "formation_energy_in_hse06_ev": 0.6, "formation_energy_in_r2scan_ev": 0.27, "correction_included_in_hse06_ev": 0.07, "shortest_new_or_shortened_bonds_of_the_film": ["Si26–Si36 at 2.35 Å", "Si22–Si78 at 2.35 Å", "Si33–Si88 at 2.36 Å"], "other_minima": [{"uncorrected_energy_over_this_in_hse06_ev": 0.13, "unpaired_electrons": 2, "carriers": "some trapped elsewhere in the film"}], "unpaired_electrons_tried_in_either_method": [0, 2], "starts": {"HSE06": 2, "r²SCAN": 20}, "largest_force_ev_per_angstrom": 0.018, "relaxed_positions_of_atoms_that_moved_over_0.15_angstrom": {"H5": [5.58, 3.05, 9.54], "H7": [5.9, 6.09, 11.73], "H10": [5.81, 4.31, 1.12], "H11": [11.58, 7.47, 12.48], "Si14": [2.09, 10.84, 9.01], "Si22": [6.02, 9.49, 5.88], "Si26": [4.39, 10.6, 8.83], "Si33": [0.07, 12.11, 11.91], "Si36": [4.52, 8.71, 7.45], "Si42": [7.91, 6.76, 6.03], "Si45": [5.95, 7.05, 2.81], "Si47": [4.01, 1.5, 7.27], "Si49": [2.26, 8.76, 3.62], "Si55": [3.94, 2.87, 9.11], "Si57": [11.78, 10.46, 11.76], "Si58": [3.05, 1.72, 11.0], "Si63": [7.92, 10.2, 7.1], "Si74": [5.14, -0.5, 7.73], "Si78": [5.79, 7.27, 5.14], "Si83": [2.6, 8.77, 6.01], "Si88": [1.64, -0.17, 10.29], "Si91": [11.22, 8.71, 13.23], "Si95": [6.04, 4.75, 2.53], "Si97": [8.84, 9.0, 13.11], "Si98": [7.08, 2.48, 9.12], "Si100": [7.37, 2.92, 6.81], "Si102": [5.04, 11.6, 5.43], "Si105": [1.58, 10.8, 6.67], "Si110": [5.21, 3.24, 6.23], "Si116": [6.66, 0.24, 9.32]}}], "converged_relaxations_on_16_vcpus": {"HSE06": {"count": 8, "median_seconds": 124, "longest_seconds": 142}, "r²SCAN": {"count": 50, "median_seconds": 32, "longest_seconds": 63}}}